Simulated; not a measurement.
{"material": "amorphous Lu₀.₆La₀.₄O₁.₅ on 4H-SiC", "family": "amorphous insulators on GaN and silicon carbide", "design": {"channel": "4H-SiC", "host": "Lu", "guest": "La", "share": 0.4, "nitrogen": 0}, "what": "one periodic stack of amorphous Lu₀.₆La₀.₄O₁.₅ and 4H-SiC(0001), with two interfaces", "formula": "La14Lu22C120H24O66Si120", "method": "Quenched from the melt with the learned potential PET-MAD, and partly relaxed in r²SCAN with the channel's inner planes held. The barriers use this stack's line-up, HSE06 edges for the channel, and dielectric-dependent PBE0 edges for the vibrating glass. The channel is two mirrored halves, whose backs are capped with hydrogen and face each other across a gap.", "check_against_measurements": {"summary": "Barriers for holes were compared with 18 photoemission values from three groups, mostly of simple oxides on GaN. A change of insulator within one group's values was 0.63 eV off, against 1.03 eV for predicting no change, but among the metal oxides alone it was hardly better than predicting no change. Barriers for electrons failed the same check (1.6 eV off, no better than no change), and oxynitrides, the interface's own dipole and the other properties are unchecked.", "properties": {"barrier for holes": {"bar": "missed, with an error in a change of 0.63 eV, where 0.5 was allowed and predicting no change gives 1.03", "least_change_taken_as_resolved": "0.65 eV"}}, "failed": {"barrier for electrons": "an error in a change of 1.63 eV, against a bar of 0.50 and 1.60 for predicting no change"}}, "known_limit": "Against 12 measured cases on GaN and SiC, ten of this method's conduction edges were within about 0.8 eV, as often high as low. MgO's was about 3 eV too low, and that of an oxide of Al and Ti 1.5 eV too high. So a change in the barrier for electrons between insulators was no better than predicting none.", "caveats": ["By our own rule, a cell is partly crystallised if its cations' strongest Bragg peak is over half a perfect crystal's. Glassy ones have 0.15 to 0.4 of it, and some lie between.", "The hybrid's gaps of these glasses can miss those of real films by about 2 eV either way. Silica's is 9.9 eV against a measured 8.9 (Afanas'ev and Stesmans, 2000), and MgO's barriers on GaN are 2.3 eV for holes and 0.1 for electrons, against a measured 1.2 and 2.8 (Supardan and colleagues, 2019)."], "caution": "Some of these results are doubtful; see the notes after them.", "quench_ps": 13.8, "partly_crystallised": false, "strongest_bragg_peak_of_the_cations": 0.438, "barriers_ev": {"electrons": 0.262, "holes": 1.906}, "r2scan_gap_at_one_k_point_ev": 0.911, "largest_force_left_ev_angstrom": 0.358, "structure_from_learned_potential": {"lattice_angstrom": [[9.228, 5.328, 0.0], [-9.228, 5.328, 0.0], [0.0, 0.0, 45.313]], "sites_fractional": [["Si", 0.9966, 0.5011, 0.604], ["Si", 0.165, 0.834, 0.6067], ["Si", 0.0, 0.0014, 0.6038], ["Si", 0.1649, 0.3357, 0.6054], ["Si", 0.3281, 0.6652, 0.6057], ["Si", 0.3321, 0.1674, 0.6029], ["Si", 0.4978, 0.4954, 0.6048], ["Si", 0.6607, 0.8325, 0.6059], ["Si", 0.4981, 0.0066, 0.6062], ["Si", 0.6696, 0.3374, 0.6046], ["Si", 0.8304, 0.671, 0.6033], ["Si", 0.8319, 0.1681, 0.6073], ["C", 0.1646, 0.6679, 0.5912], ["C", 0.3305, 0.9994, 0.5911], ["C", 0.165, 0.1694, 0.5907], ["C", 0.332, 0.5001, 0.5915], ["C", 0.4963, 0.8357, 0.5926], ["C", 0.5007, 0.3325, 0.5902], ["C", 0.6615, 0.6674, 0.5909], ["C", 0.8302, 1.0, 0.5924], ["C", 0.6678, 0.1688, 0.5917], ["C", 0.8322, 0.504, 0.5902], ["C", 0.0004, 0.8356, 0.5908], ["C", 0.9975, 0.3327, 0.5916], ["Si", 0.1665, 0.6672, 0.5495], ["Si", 0.3329, 0.9993, 0.5494], ["Si", 0.1662, 0.1674, 0.549], ["Si", 0.3329, 0.5, 0.5495], ["Si", 0.4992, 0.8338, 0.5499], ["Si", 0.5005, 0.3333, 0.5489], ["Si", 0.6654, 0.6669, 0.5492], ["Si", 0.8324, 0.0001, 0.5498], ["Si", 0.6671, 0.1669, 0.5497], ["Si", 0.8331, 0.5006, 0.5489], ["Si", 0.0006, 0.8337, 0.5491], ["Si", 0.9993, 0.3328, 0.5496], ["C", 0.1667, 0.5, 0.5354], ["C", 0.3333, 0.8333, 0.5354], ["C", 0.1667, 1.0, 0.5354], ["C", 0.3333, 0.3333, 0.5354], ["C", 0.5, 0.6667, 0.5354], ["C", 0.5, 0.1667, 0.5354], ["C", 0.6667, 0.5, 0.5354], ["C", 0.8333, 0.8333, 0.5354], ["C", 0.6667, 1.0, 0.5354], ["C", 0.8333, 0.3333, 0.5354], ["C", 0.0, 0.6667, 0.5354], ["C", 0.0, 0.1667, 0.5354], ["Si", 0.1667, 0.5, 0.4936], ["Si", 0.3333, 0.8333, 0.4936], ["Si", 0.1667, 1.0, 0.4936], ["Si", 0.3333, 0.3333, 0.4936], ["Si", 0.5, 0.6667, 0.4936], ["Si", 0.5, 0.1667, 0.4936], ["Si", 0.6667, 0.5, 0.4936], ["Si", 0.8333, 0.8333, 0.4936], ["Si", 0.6667, 1.0, 0.4936], ["Si", 0.8333, 0.3333, 0.4936], ["Si", 0.0, 0.6667, 0.4936], ["Si", 0.0, 0.1667, 0.4936], ["C", 0.1667, 0.6667, 0.4797], ["C", 0.3333, 0.0, 0.4797], ["C", 0.1667, 0.1667, 0.4797], ["C", 0.3333, 0.5, 0.4797], ["C", 0.5, 0.8333, 0.4797], ["C", 0.5, 0.3333, 0.4797], ["C", 0.6667, 0.6667, 0.4797], ["C", 0.8333, 0.0, 0.4797], ["C", 0.6667, 0.1667, 0.4797], ["C", 0.8333, 0.5, 0.4797], ["C", 0.0, 0.8333, 0.4797], ["C", 0.0, 0.3333, 0.4797], ["Si", 0.1667, 0.6667, 0.4381], ["Si", 0.3333, 0.0, 0.4381], ["Si", 0.1667, 0.1667, 0.4381], ["Si", 0.3333, 0.5, 0.4381], ["Si", 0.5, 0.8333, 0.4381], ["Si", 0.5, 0.3333, 0.4381], ["Si", 0.6667, 0.6667, 0.4381], ["Si", 0.8333, 0.0, 0.4381], ["Si", 0.6667, 0.1667, 0.4381], ["Si", 0.8333, 0.5, 0.4381], ["Si", 0.0, 0.8333, 0.4381], ["Si", 0.0, 0.3333, 0.4381], ["C", 1.0, 0.5, 0.4243], ["C", 0.1667, 0.8333, 0.4243], ["C", 0.0, 0.0, 0.4243], ["C", 0.1667, 0.3333, 0.4243], ["C", 0.3333, 0.6667, 0.4243], ["C", 0.3333, 0.1667, 0.4243], ["C", 0.5, 0.5, 0.4243], ["C", 0.6667, 0.8333, 0.4243], ["C", 0.5, 1.0, 0.4243], ["C", 0.6667, 0.3333, 0.4243], ["C", 0.8333, 0.6667, 0.4243], ["C", 0.8333, 0.1667, 0.4243], ["Si", 1.0, 0.5, 0.3825], ["Si", 0.1667, 0.8333, 0.3825], ["Si", 0.0, 0.0, 0.3825], ["Si", 0.1667, 0.3333, 0.3825], ["Si", 0.3333, 0.6667, 0.3825], ["Si", 0.3333, 0.1667, 0.3825], ["Si", 0.5, 0.5, 0.3825], ["Si", 0.6667, 0.8333, 0.3825], ["Si", 0.5, 1.0, 0.3825], ["Si", 0.6667, 0.3333, 0.3825], ["Si", 0.8333, 0.6667, 0.3825], ["Si", 0.8333, 0.1667, 0.3825], ["C", 0.1667, 0.6667, 0.3686], ["C", 0.3333, 0.0, 0.3686], ["C", 0.1667, 0.1667, 0.3686], ["C", 0.3333, 0.5, 0.3686], ["C", 0.5, 0.8333, 0.3686], ["C", 0.5, 0.3333, 0.3686], ["C", 0.6667, 0.6667, 0.3686], ["C", 0.8333, 0.0, 0.3686], ["C", 0.6667, 0.1667, 0.3686], ["C", 0.8333, 0.5, 0.3686], ["C", 0.0, 0.8333, 0.3686], ["C", 0.0, 0.3333, 0.3686], ["H", 0.1667, 0.6667, 0.345], ["H", 0.3333, 0.0, 0.345], ["H", 0.1667, 0.1667, 0.345], ["H", 0.3333, 0.5, 0.345], ["H", 0.5, 0.8333, 0.345], ["H", 0.5, 0.3333, 0.345], ["H", 0.6667, 0.6667, 0.345], ["H", 0.8333, 0.0, 0.345], ["H", 0.6667, 0.1667, 0.345], ["H", 0.8333, 0.5, 0.345], ["H", 0.0, 0.8333, 0.345], ["H", 0.0, 0.3333, 0.345], ["Si", 0.9999, 0.5017, 0.9994], ["Si", 0.1694, 0.8385, 0.0014], ["Si", 0.0071, 0.0075, 0.9991], ["Si", 0.1729, 0.3405, 0.9989], ["Si", 0.3305, 0.671, 0.9988], ["Si", 0.3438, 0.1797, 0.0006], ["Si", 0.5023, 0.5098, 0.0005], ["Si", 0.6698, 0.8385, 0.9992], ["Si", 0.4994, 0.0052, 0.9987], ["Si", 0.6698, 0.3378, 0.0042], ["Si", 0.8331, 0.6678, 1.0], ["Si", 0.839, 0.1727, 0.9987], ["C", 0.1659, 0.6694, 0.0143], ["C", 0.3365, 0.0073, 0.0141], ["C", 0.1724, 0.1731, 0.0136], ["C", 0.3349, 0.5067, 0.0139], ["C", 0.5007, 0.8375, 0.0127], ["C", 0.5054, 0.3439, 0.0154], ["C", 0.6698, 0.6731, 0.0142], ["C", 0.8377, 0.0053, 0.0132], ["C", 0.6693, 0.1685, 0.0136], ["C", 0.8368, 0.5046, 0.0148], ["C", 0.0005, 0.8371, 0.0136], ["C", 0.0032, 0.3369, 0.0133], ["Si", 0.1665, 0.6666, 0.0555], ["Si", 0.334, 0.0011, 0.0556], ["Si", 0.1674, 0.1677, 0.0553], ["Si", 0.3333, 0.5012, 0.0553], ["Si", 0.4999, 0.8338, 0.0548], ["Si", 0.5009, 0.3351, 0.0564], ["Si", 0.6672, 0.668, 0.0555], ["Si", 0.8342, 0.0009, 0.055], ["Si", 0.6672, 0.1666, 0.0555], ["Si", 0.8339, 0.5007, 0.0561], ["Si", 0.9997, 0.834, 0.0554], ["Si", 0.0007, 0.3338, 0.0551], ["C", 0.1667, 0.5, 0.0693], ["C", 0.3333, 0.8333, 0.0693], ["C", 0.1667, 1.0, 0.0693], ["C", 0.3333, 0.3333, 0.0693], ["C", 0.5, 0.6667, 0.0693], ["C", 0.5, 0.1667, 0.0693], ["C", 0.6667, 0.5, 0.0693], ["C", 0.8333, 0.8333, 0.0693], ["C", 0.6667, 1.0, 0.0693], ["C", 0.8333, 0.3333, 0.0693], ["C", 0.0, 0.6667, 0.0693], ["C", 0.0, 0.1667, 0.0693], ["Si", 0.1667, 0.5, 0.1111], ["Si", 0.3333, 0.8333, 0.1111], ["Si", 0.1667, 1.0, 0.1111], ["Si", 0.3333, 0.3333, 0.1111], ["Si", 0.5, 0.6667, 0.1111], ["Si", 0.5, 0.1667, 0.1111], ["Si", 0.6667, 0.5, 0.1111], ["Si", 0.8333, 0.8333, 0.1111], ["Si", 0.6667, 1.0, 0.1111], ["Si", 0.8333, 0.3333, 0.1111], ["Si", 0.0, 0.6667, 0.1111], ["Si", 0.0, 0.1667, 0.1111], ["C", 0.1667, 0.6667, 0.1251], ["C", 0.3333, 0.0, 0.1251], ["C", 0.1667, 0.1667, 0.1251], ["C", 0.3333, 0.5, 0.1251], ["C", 0.5, 0.8333, 0.1251], ["C", 0.5, 0.3333, 0.1251], ["C", 0.6667, 0.6667, 0.1251], ["C", 0.8333, 0.0, 0.1251], ["C", 0.6667, 0.1667, 0.1251], ["C", 0.8333, 0.5, 0.1251], ["C", 0.0, 0.8333, 0.1251], ["C", 0.0, 0.3333, 0.1251], ["Si", 0.1667, 0.6667, 0.1667], ["Si", 0.3333, 0.0, 0.1667], ["Si", 0.1667, 0.1667, 0.1667], ["Si", 0.3333, 0.5, 0.1667], ["Si", 0.5, 0.8333, 0.1667], ["Si", 0.5, 0.3333, 0.1667], ["Si", 0.6667, 0.6667, 0.1667], ["Si", 0.8333, 0.0, 0.1667], ["Si", 0.6667, 0.1667, 0.1667], ["Si", 0.8333, 0.5, 0.1667], ["Si", 0.0, 0.8333, 0.1667], ["Si", 0.0, 0.3333, 0.1667], ["C", 1.0, 0.5, 0.1805], ["C", 0.1667, 0.8333, 0.1805], ["C", 0.0, 0.0, 0.1805], ["C", 0.1667, 0.3333, 0.1805], ["C", 0.3333, 0.6667, 0.1805], ["C", 0.3333, 0.1667, 0.1805], ["C", 0.5, 0.5, 0.1805], ["C", 0.6667, 0.8333, 0.1805], ["C", 0.5, 1.0, 0.1805], ["C", 0.6667, 0.3333, 0.1805], ["C", 0.8333, 0.6667, 0.1805], ["C", 0.8333, 0.1667, 0.1805], ["Si", 1.0, 0.5, 0.2223], ["Si", 0.1667, 0.8333, 0.2223], ["Si", 0.0, 0.0, 0.2223], ["Si", 0.1667, 0.3333, 0.2223], ["Si", 0.3333, 0.6667, 0.2223], ["Si", 0.3333, 0.1667, 0.2223], ["Si", 0.5, 0.5, 0.2223], ["Si", 0.6667, 0.8333, 0.2223], ["Si", 0.5, 1.0, 0.2223], ["Si", 0.6667, 0.3333, 0.2223], ["Si", 0.8333, 0.6667, 0.2223], ["Si", 0.8333, 0.1667, 0.2223], ["C", 0.1667, 0.6667, 0.2362], ["C", 0.3333, 0.0, 0.2362], ["C", 0.1667, 0.1667, 0.2362], ["C", 0.3333, 0.5, 0.2362], ["C", 0.5, 0.8333, 0.2362], ["C", 0.5, 0.3333, 0.2362], ["C", 0.6667, 0.6667, 0.2362], ["C", 0.8333, 0.0, 0.2362], ["C", 0.6667, 0.1667, 0.2362], ["C", 0.8333, 0.5, 0.2362], ["C", 0.0, 0.8333, 0.2362], ["C", 0.0, 0.3333, 0.2362], ["H", 0.1667, 0.6667, 0.2598], ["H", 0.3333, 0.0, 0.2598], ["H", 0.1667, 0.1667, 0.2598], ["H", 0.3333, 0.5, 0.2598], ["H", 0.5, 0.8333, 0.2598], ["H", 0.5, 0.3333, 0.2598], ["H", 0.6667, 0.6667, 0.2598], ["H", 0.8333, 0.0, 0.2598], ["H", 0.6667, 0.1667, 0.2598], ["H", 0.8333, 0.5, 0.2598], ["H", 0.0, 0.8333, 0.2598], ["H", 0.0, 0.3333, 0.2598], ["O", 0.71, 0.3635, 0.8981], ["O", 0.5947, 0.9798, 0.8914], ["La", 0.6825, 0.5528, 0.869], ["Lu", 0.4976, 0.2301, 0.6695], ["O", 0.8684, 0.7252, 0.6982], ["La", 0.051, 0.533, 0.7396], ["O", 0.1807, 0.3444, 0.9633], ["O", 0.1649, 0.7738, 0.8474], ["O", 0.0526, 0.3159, 0.7579], ["O", 0.1411, 0.3905, 0.9005], ["O", 0.693, 0.2574, 0.8065], ["Lu", 0.8946, 0.1293, 0.7317], ["O", 0.2571, 0.5345, 0.707], ["O", 0.6799, 0.3489, 0.6408], ["Lu", 0.3383, 0.0269, 0.7346], ["O", 0.8405, 0.1726, 0.9624], ["O", 0.832, 0.168, 0.6443], ["O", 0.0159, 0.5524, 0.6913], ["O", 0.6557, 0.8314, 0.6431], ["O", 0.7691, 0.0197, 0.8334], ["Lu", 0.4151, 0.7551, 0.7359], ["La", 0.6235, 0.4118, 0.9385], ["O", 0.4428, 0.398, 0.9031], ["La", 0.4651, 0.6112, 0.6754], ["La", 0.3855, 0.5621, 0.9247], ["O", 0.4603, 0.9487, 0.8242], ["O", 0.8815, 0.834, 0.856], ["O", 0.0084, 0.329, 0.8427], ["La", 0.7661, 0.2465, 0.858], ["O", 0.8675, 0.4967, 0.8486], ["Lu", 0.8162, 0.4996, 0.8016], ["O", 0.4987, 0.4088, 0.8348], ["O", 0.4959, 0.4809, 0.6405], ["O", 0.5019, 0.0156, 0.9628], ["O", 0.8249, 0.6833, 0.6392], ["Lu", 0.83, 0.5383, 0.6698], ["Lu", 0.103, 0.9156, 0.8692], ["O", 0.8105, 0.5025, 0.7531], ["O", 0.8444, 0.0086, 0.9131], ["O", 0.5557, 0.6942, 0.8551], ["Lu", 0.224, 0.732, 0.6757], ["O", 0.6359, 0.421, 0.6972], ["La", 0.2454, 0.7974, 0.7974], ["La", 0.9251, 0.9471, 0.8096], ["O", 0.0064, 0.0029, 0.6407], ["O", 0.0306, 0.5567, 0.7938], ["Lu", 0.6457, 0.041, 0.7958], ["Lu", 0.0345, 0.2032, 0.9305], ["La", 0.4821, 0.5998, 0.8102], ["Lu", 0.3901, 0.872, 0.8685], ["Lu", 0.1023, 0.5507, 0.8624], ["O", 0.7693, 0.681, 0.7966], ["Lu", 0.8412, 0.856, 0.668], ["Lu", 0.8649, 0.8281, 0.9338], ["La", 0.2476, 0.2994, 0.8671], ["O", 0.0371, 0.7989, 0.9128], ["Lu", 0.6609, 0.3055, 0.7311], ["O", 0.0189, 0.0152, 0.963], ["La", 0.2902, 0.363, 0.738], ["O", 0.6763, 0.8447, 0.9631], ["O", 0.9855, 0.4949, 0.6397], ["O", 0.1759, 0.8431, 0.9657], ["O", 0.2695, 0.5724, 0.8342], ["O", 0.3283, 0.1697, 0.6388], ["O", 0.16, 0.3322, 0.6424], ["O", 0.9876, 0.4995, 0.9639], ["O", 0.5027, 0.0299, 0.6421], ["O", 0.1381, 0.1143, 0.9018], ["La", 0.7566, 0.6925, 0.742], ["O", 0.2961, 0.3601, 0.7915], ["O", 0.5331, 0.1113, 0.7033], ["O", 0.1653, 0.8319, 0.6427], ["O", 0.2933, 0.6195, 0.7724], ["O", 0.0681, 0.22, 0.7007], ["O", 0.256, 0.6887, 0.8993], ["O", 0.8227, 0.6535, 0.9642], ["O", 0.3127, 0.669, 0.963], ["O", 0.1593, 0.0874, 0.8358], ["O", 0.5037, 0.5159, 0.9649], ["O", 0.8332, 0.2684, 0.7117], ["Lu", 0.1688, 0.1639, 0.6673], ["Lu", 0.6371, 0.0161, 0.6759], ["O", 0.2118, 0.9828, 0.7762], ["O", 0.231, 0.7911, 0.7247], ["O", 0.7989, 0.9908, 0.7709], ["Lu", 0.0004, 0.3506, 0.6723], ["La", 0.3849, 0.1959, 0.8043], ["La", 0.2702, 0.0381, 0.9305], ["O", 0.7711, 0.9469, 0.7019], ["O", 0.6807, 0.6896, 0.9088], ["O", 0.333, 0.0191, 0.8835], ["O", 0.3072, 0.1732, 0.7019], ["Lu", 0.7236, 0.8872, 0.8729], ["O", 0.479, 0.9517, 0.7614], ["O", 0.3187, 0.6552, 0.6419], ["O", 0.3784, 0.2084, 0.9656], ["Lu", 0.6641, 0.0064, 0.9366], ["Lu", 0.121, 0.671, 0.9364], ["Lu", 0.1237, 0.4146, 0.8012], ["O", 0.4656, 0.2479, 0.7559], ["O", 0.458, 0.8168, 0.6902], ["O", 0.5201, 0.616, 0.7352]]}, "structure_after_r2scan": {"lattice_angstrom": [[9.228, 5.328, 0.0], [-9.228, 5.328, 0.0], [0.0, 0.0, 45.313]], "sites_fractional": [["Si", 0.9954, 0.4981, 0.6039], ["Si", 0.1637, 0.8321, 0.6058], ["Si", 0.0011, 0.9997, 0.6041], ["Si", 0.1632, 0.3321, 0.6042], ["Si", 0.3257, 0.6618, 0.605], ["Si", 0.3312, 0.1659, 0.6032], ["Si", 0.4998, 0.4953, 0.6039], ["Si", 0.6625, 0.8309, 0.6062], ["Si", 0.4962, 0.003, 0.6057], ["Si", 0.6674, 0.3347, 0.6043], ["Si", 0.8313, 0.6712, 0.6039], ["Si", 0.8291, 0.1632, 0.607], ["C", 0.1629, 0.6653, 0.5909], ["C", 0.33, 0.9983, 0.5909], ["C", 0.1652, 0.1671, 0.5903], ["C", 0.3319, 0.4983, 0.5911], ["C", 0.496, 0.833, 0.5928], ["C", 0.4995, 0.3305, 0.59], ["C", 0.663, 0.6668, 0.5908], ["C", 0.8307, 0.998, 0.5922], ["C", 0.6659, 0.1662, 0.5916], ["C", 0.8313, 0.5026, 0.5907], ["C", 0.9999, 0.8339, 0.5905], ["C", 0.9954, 0.33, 0.5914], ["Si", 0.166, 0.6666, 0.5494], ["Si", 0.3327, 0.9992, 0.5494], ["Si", 0.1663, 0.1667, 0.549], ["Si", 0.333, 0.4997, 0.5494], ["Si", 0.4994, 0.8334, 0.5501], ["Si", 0.5001, 0.3327, 0.5489], ["Si", 0.6659, 0.667, 0.5493], ["Si", 0.8325, 0.9996, 0.5499], ["Si", 0.6668, 0.1665, 0.5497], ["Si", 0.8329, 0.5006, 0.5492], ["Si", 0.0003, 0.8333, 0.5492], ["Si", 0.9987, 0.3321, 0.5495], ["C", 0.1667, 0.5, 0.5354], ["C", 0.3333, 0.8333, 0.5354], ["C", 0.1667, 1.0, 0.5354], ["C", 0.3333, 0.3333, 0.5354], ["C", 0.5, 0.6667, 0.5354], ["C", 0.5, 0.1667, 0.5354], ["C", 0.6667, 0.5, 0.5354], ["C", 0.8333, 0.8333, 0.5354], ["C", 0.6667, 1.0, 0.5354], ["C", 0.8333, 0.3333, 0.5354], ["C", 0.0, 0.6667, 0.5354], ["C", 0.0, 0.1667, 0.5354], ["Si", 0.1667, 0.5, 0.4936], ["Si", 0.3333, 0.8333, 0.4936], ["Si", 0.1667, 1.0, 0.4936], ["Si", 0.3333, 0.3333, 0.4936], ["Si", 0.5, 0.6667, 0.4936], ["Si", 0.5, 0.1667, 0.4936], ["Si", 0.6667, 0.5, 0.4936], ["Si", 0.8333, 0.8333, 0.4936], ["Si", 0.6667, 1.0, 0.4936], ["Si", 0.8333, 0.3333, 0.4936], ["Si", 0.0, 0.6667, 0.4936], ["Si", 0.0, 0.1667, 0.4936], ["C", 0.1667, 0.6667, 0.4797], ["C", 0.3333, 0.0, 0.4797], ["C", 0.1667, 0.1667, 0.4797], ["C", 0.3333, 0.5, 0.4797], ["C", 0.5, 0.8333, 0.4797], ["C", 0.5, 0.3333, 0.4797], ["C", 0.6667, 0.6667, 0.4797], ["C", 0.8333, 0.0, 0.4797], ["C", 0.6667, 0.1667, 0.4797], ["C", 0.8333, 0.5, 0.4797], ["C", 0.0, 0.8333, 0.4797], ["C", 0.0, 0.3333, 0.4797], ["Si", 0.1667, 0.6667, 0.4381], ["Si", 0.3333, 0.0, 0.4381], ["Si", 0.1667, 0.1667, 0.4381], ["Si", 0.3333, 0.5, 0.4381], ["Si", 0.5, 0.8333, 0.4381], ["Si", 0.5, 0.3333, 0.4381], ["Si", 0.6667, 0.6667, 0.4381], ["Si", 0.8333, 0.0, 0.4381], ["Si", 0.6667, 0.1667, 0.4381], ["Si", 0.8333, 0.5, 0.4381], ["Si", 0.0, 0.8333, 0.4381], ["Si", 0.0, 0.3333, 0.4381], ["C", 1.0, 0.5, 0.4243], ["C", 0.1667, 0.8333, 0.4243], ["C", 0.0, 0.0, 0.4243], ["C", 0.1667, 0.3333, 0.4243], ["C", 0.3333, 0.6667, 0.4243], ["C", 0.3333, 0.1667, 0.4243], ["C", 0.5, 0.5, 0.4243], ["C", 0.6667, 0.8333, 0.4243], ["C", 0.5, 1.0, 0.4243], ["C", 0.6667, 0.3333, 0.4243], ["C", 0.8333, 0.6667, 0.4243], ["C", 0.8333, 0.1667, 0.4243], ["Si", 1.0, 0.5, 0.3825], ["Si", 0.1667, 0.8333, 0.3825], ["Si", 0.0, 0.0, 0.3825], ["Si", 0.1667, 0.3333, 0.3825], ["Si", 0.3333, 0.6667, 0.3825], ["Si", 0.3333, 0.1667, 0.3825], ["Si", 0.5, 0.5, 0.3825], ["Si", 0.6667, 0.8333, 0.3825], ["Si", 0.5, 1.0, 0.3825], ["Si", 0.6667, 0.3333, 0.3825], ["Si", 0.8333, 0.6667, 0.3825], ["Si", 0.8333, 0.1667, 0.3825], ["C", 0.1667, 0.6667, 0.3686], ["C", 0.3333, 0.0, 0.3686], ["C", 0.1667, 0.1667, 0.3686], ["C", 0.3333, 0.5, 0.3686], ["C", 0.5, 0.8333, 0.3686], ["C", 0.5, 0.3333, 0.3686], ["C", 0.6667, 0.6667, 0.3686], ["C", 0.8333, 0.0, 0.3686], ["C", 0.6667, 0.1667, 0.3686], ["C", 0.8333, 0.5, 0.3686], ["C", 0.0, 0.8333, 0.3686], ["C", 0.0, 0.3333, 0.3686], ["H", 0.1667, 0.6667, 0.345], ["H", 0.3333, 0.0, 0.345], ["H", 0.1667, 0.1667, 0.345], ["H", 0.3333, 0.5, 0.345], ["H", 0.5, 0.8333, 0.345], ["H", 0.5, 0.3333, 0.345], ["H", 0.6667, 0.6667, 0.345], ["H", 0.8333, 0.0, 0.345], ["H", 0.6667, 0.1667, 0.345], ["H", 0.8333, 0.5, 0.345], ["H", 0.0, 0.8333, 0.345], ["H", 0.0, 0.3333, 0.345], ["Si", 0.9998, 0.4974, 0.9991], ["Si", 0.1687, 0.8349, 0.0008], ["Si", 0.006, 0.003, 0.9991], ["Si", 0.1722, 0.3363, 0.9984], ["Si", 0.3307, 0.6675, 0.9983], ["Si", 0.3423, 0.174, 0.0005], ["Si", 0.5018, 0.5076, 0.0002], ["Si", 0.6693, 0.8341, 0.9992], ["Si", 0.4978, 0.0012, 0.9983], ["Si", 0.6694, 0.3345, 0.0097], ["Si", 0.8314, 0.6646, 0.0003], ["Si", 0.8395, 0.1683, 0.9981], ["C", 0.1656, 0.6662, 0.0138], ["C", 0.3357, 0.0034, 0.0139], ["C", 0.1719, 0.1697, 0.0132], ["C", 0.3342, 0.5031, 0.0135], ["C", 0.5006, 0.8351, 0.0122], ["C", 0.5048, 0.3403, 0.0152], ["C", 0.6686, 0.6694, 0.0143], ["C", 0.8369, 0.002, 0.013], ["C", 0.6692, 0.1661, 0.0129], ["C", 0.8364, 0.5011, 0.0148], ["C", 0.0, 0.8333, 0.0134], ["C", 0.0028, 0.3333, 0.0129], ["Si", 0.1667, 0.666, 0.0552], ["Si", 0.3332, 0.9998, 0.0554], ["Si", 0.1671, 0.1668, 0.055], ["Si", 0.3332, 0.501, 0.0551], ["Si", 0.4993, 0.8329, 0.0546], ["Si", 0.5, 0.3348, 0.0569], ["Si", 0.6668, 0.6679, 0.0555], ["Si", 0.8345, 0.0005, 0.0548], ["Si", 0.6671, 0.1653, 0.0561], ["Si", 0.8346, 0.501, 0.0568], ["Si", 0.9996, 0.8337, 0.0552], ["Si", 0.0011, 0.333, 0.0548], ["C", 0.1667, 0.5, 0.0693], ["C", 0.3333, 0.8333, 0.0693], ["C", 0.1667, 1.0, 0.0693], ["C", 0.3333, 0.3333, 0.0693], ["C", 0.5, 0.6667, 0.0693], ["C", 0.5, 0.1667, 0.0693], ["C", 0.6667, 0.5, 0.0693], ["C", 0.8333, 0.8333, 0.0693], ["C", 0.6667, 1.0, 0.0693], ["C", 0.8333, 0.3333, 0.0693], ["C", 0.0, 0.6667, 0.0693], ["C", 0.0, 0.1667, 0.0693], ["Si", 0.1667, 0.5, 0.1111], ["Si", 0.3333, 0.8333, 0.1111], ["Si", 0.1667, 1.0, 0.1111], ["Si", 0.3333, 0.3333, 0.1111], ["Si", 0.5, 0.6667, 0.1111], ["Si", 0.5, 0.1667, 0.1111], ["Si", 0.6667, 0.5, 0.1111], ["Si", 0.8333, 0.8333, 0.1111], ["Si", 0.6667, 1.0, 0.1111], ["Si", 0.8333, 0.3333, 0.1111], ["Si", 0.0, 0.6667, 0.1111], ["Si", 0.0, 0.1667, 0.1111], ["C", 0.1667, 0.6667, 0.1251], ["C", 0.3333, 0.0, 0.1251], ["C", 0.1667, 0.1667, 0.1251], ["C", 0.3333, 0.5, 0.1251], ["C", 0.5, 0.8333, 0.1251], ["C", 0.5, 0.3333, 0.1251], ["C", 0.6667, 0.6667, 0.1251], ["C", 0.8333, 0.0, 0.1251], ["C", 0.6667, 0.1667, 0.1251], ["C", 0.8333, 0.5, 0.1251], ["C", 0.0, 0.8333, 0.1251], ["C", 0.0, 0.3333, 0.1251], ["Si", 0.1667, 0.6667, 0.1667], ["Si", 0.3333, 0.0, 0.1667], ["Si", 0.1667, 0.1667, 0.1667], ["Si", 0.3333, 0.5, 0.1667], ["Si", 0.5, 0.8333, 0.1667], ["Si", 0.5, 0.3333, 0.1667], ["Si", 0.6667, 0.6667, 0.1667], ["Si", 0.8333, 0.0, 0.1667], ["Si", 0.6667, 0.1667, 0.1667], ["Si", 0.8333, 0.5, 0.1667], ["Si", 0.0, 0.8333, 0.1667], ["Si", 0.0, 0.3333, 0.1667], ["C", 1.0, 0.5, 0.1805], ["C", 0.1667, 0.8333, 0.1805], ["C", 0.0, 0.0, 0.1805], ["C", 0.1667, 0.3333, 0.1805], ["C", 0.3333, 0.6667, 0.1805], ["C", 0.3333, 0.1667, 0.1805], ["C", 0.5, 0.5, 0.1805], ["C", 0.6667, 0.8333, 0.1805], ["C", 0.5, 1.0, 0.1805], ["C", 0.6667, 0.3333, 0.1805], ["C", 0.8333, 0.6667, 0.1805], ["C", 0.8333, 0.1667, 0.1805], ["Si", 1.0, 0.5, 0.2223], ["Si", 0.1667, 0.8333, 0.2223], ["Si", 0.0, 0.0, 0.2223], ["Si", 0.1667, 0.3333, 0.2223], ["Si", 0.3333, 0.6667, 0.2223], ["Si", 0.3333, 0.1667, 0.2223], ["Si", 0.5, 0.5, 0.2223], ["Si", 0.6667, 0.8333, 0.2223], ["Si", 0.5, 1.0, 0.2223], ["Si", 0.6667, 0.3333, 0.2223], ["Si", 0.8333, 0.6667, 0.2223], ["Si", 0.8333, 0.1667, 0.2223], ["C", 0.1667, 0.6667, 0.2362], ["C", 0.3333, 0.0, 0.2362], ["C", 0.1667, 0.1667, 0.2362], ["C", 0.3333, 0.5, 0.2362], ["C", 0.5, 0.8333, 0.2362], ["C", 0.5, 0.3333, 0.2362], ["C", 0.6667, 0.6667, 0.2362], ["C", 0.8333, 0.0, 0.2362], ["C", 0.6667, 0.1667, 0.2362], ["C", 0.8333, 0.5, 0.2362], ["C", 0.0, 0.8333, 0.2362], ["C", 0.0, 0.3333, 0.2362], ["H", 0.1667, 0.6667, 0.2598], ["H", 0.3333, 0.0, 0.2598], ["H", 0.1667, 0.1667, 0.2598], ["H", 0.3333, 0.5, 0.2598], ["H", 0.5, 0.8333, 0.2598], ["H", 0.5, 0.3333, 0.2598], ["H", 0.6667, 0.6667, 0.2598], ["H", 0.8333, 0.0, 0.2598], ["H", 0.6667, 0.1667, 0.2598], ["H", 0.8333, 0.5, 0.2598], ["H", 0.0, 0.8333, 0.2598], ["H", 0.0, 0.3333, 0.2598], ["O", 0.7006, 0.3303, 0.8987], ["O", 0.5768, 0.9308, 0.8923], ["La", 0.6972, 0.5251, 0.869], ["Lu", 0.4966, 0.2072, 0.6692], ["O", 0.8736, 0.7157, 0.698], ["La", 0.0517, 0.4956, 0.739], ["O", 0.178, 0.3363, 0.9625], ["O", 0.1574, 0.7485, 0.8465], ["O", 0.06, 0.2705, 0.7579], ["O", 0.1299, 0.3636, 0.9002], ["O", 0.7091, 0.2274, 0.807], ["Lu", 0.8788, 0.0864, 0.7324], ["O", 0.2029, 0.3963, 0.698], ["O", 0.6744, 0.343, 0.6406], ["Lu", 0.3348, 0.0017, 0.7352], ["O", 0.8368, 0.1611, 0.9617], ["O", 0.8232, 0.1573, 0.644], ["O", 0.0172, 0.5365, 0.6917], ["O", 0.661, 0.8314, 0.6434], ["O", 0.7565, 0.9811, 0.8349], ["Lu", 0.446, 0.7582, 0.7352], ["La", 0.6136, 0.3968, 0.9377], ["O", 0.4325, 0.3663, 0.9039], ["La", 0.4329, 0.5716, 0.674], ["La", 0.3685, 0.5328, 0.9249], ["O", 0.4506, 0.9382, 0.8243], ["O", 0.8727, 0.7963, 0.8549], ["O", 0.0241, 0.3009, 0.8423], ["La", 0.7792, 0.2201, 0.8585], ["O", 0.8772, 0.4657, 0.8489], ["Lu", 0.8051, 0.4668, 0.8017], ["O", 0.5787, 0.4056, 0.8249], ["O", 0.5047, 0.4826, 0.6396], ["O", 0.5042, 0.015, 0.9624], ["O", 0.8302, 0.686, 0.6399], ["Lu", 0.8297, 0.5311, 0.6687], ["Lu", 0.0942, 0.8861, 0.8692], ["O", 0.8099, 0.4669, 0.7535], ["O", 0.8365, 0.989, 0.9122], ["O", 0.551, 0.643, 0.8554], ["Lu", 0.2118, 0.7231, 0.674], ["O", 0.6444, 0.4004, 0.6986], ["La", 0.2437, 0.7613, 0.7962], ["La", 0.9193, 0.9141, 0.8084], ["O", 0.0116, 0.0033, 0.6402], ["O", 0.0291, 0.5223, 0.7924], ["Lu", 0.6422, 0.0111, 0.7975], ["Lu", 0.0242, 0.1825, 0.9314], ["La", 0.4983, 0.5722, 0.8094], ["Lu", 0.3811, 0.8499, 0.8681], ["Lu", 0.1067, 0.5292, 0.8611], ["O", 0.7761, 0.6652, 0.7919], ["Lu", 0.8513, 0.8662, 0.6717], ["Lu", 0.8636, 0.8117, 0.9343], ["La", 0.225, 0.2649, 0.8664], ["O", 0.0307, 0.7789, 0.9128], ["Lu", 0.6624, 0.2732, 0.7312], ["O", 0.0166, 0.0064, 0.9628], ["La", 0.3025, 0.3329, 0.7402], ["O", 0.6757, 0.8333, 0.9631], ["O", 0.9839, 0.4887, 0.6399], ["O", 0.1768, 0.8389, 0.965], ["O", 0.2738, 0.567, 0.8307], ["O", 0.3296, 0.1683, 0.6394], ["O", 0.1553, 0.3267, 0.6407], ["O", 0.983, 0.4921, 0.9637], ["O", 0.4974, 0.0208, 0.642], ["O", 0.1243, 0.0888, 0.9017], ["La", 0.7397, 0.6416, 0.7384], ["O", 0.3082, 0.3373, 0.7973], ["O", 0.5295, 0.0822, 0.7031], ["O", 0.1635, 0.8281, 0.6418], ["O", 0.301, 0.5913, 0.7675], ["O", 0.9902, 0.0792, 0.6958], ["O", 0.2471, 0.6618, 0.8985], ["O", 0.8186, 0.6418, 0.9648], ["O", 0.3134, 0.6629, 0.9622], ["O", 0.1533, 0.0587, 0.8362], ["O", 0.5012, 0.507, 0.9646], ["O", 0.8448, 0.249, 0.7135], ["Lu", 0.1729, 0.1714, 0.6687], ["Lu", 0.6208, 0.9789, 0.6742], ["O", 0.2174, 0.9589, 0.7769], ["O", 0.2361, 0.7647, 0.7264], ["O", 0.783, 0.9534, 0.772], ["Lu", 0.9944, 0.336, 0.6709], ["La", 0.3929, 0.1607, 0.806], ["La", 0.2716, 0.034, 0.9302], ["O", 0.7095, 0.8881, 0.707], ["O", 0.6843, 0.6627, 0.9091], ["O", 0.3256, 0.9954, 0.884], ["O", 0.3085, 0.158, 0.703], ["Lu", 0.7105, 0.8445, 0.8739], ["O", 0.4849, 0.9394, 0.7616], ["O", 0.3067, 0.6453, 0.6411], ["O", 0.3829, 0.2044, 0.9656], ["Lu", 0.6567, 0.9863, 0.9365], ["Lu", 0.1223, 0.6619, 0.9365], ["Lu", 0.1297, 0.3875, 0.8004], ["O", 0.4672, 0.2216, 0.7571], ["O", 0.43, 0.7809, 0.6888], ["O", 0.4989, 0.5735, 0.7295]]}, "definitions": "The barrier for holes is the channel's valence edge less the insulator's, and that for electrons is the insulator's conduction edge less the channel's. By our own rule, the glass's valence edge passes over one filled level for every 20 anions, which in oxides usually puts it 0.2 to 0.7 eV under the highest, and with nitrogen can put it further. Its conduction edge passes over up to as many empty levels that are spread over fewer than ten atoms.", "notes_on_the_results": {"caveats": ["Half or more of this design's stacks partly crystallised, so its mean barriers aren't those of a wholly amorphous insulator."]}, "run_times": ["r²SCAN and HSE06 on the channel's crystal (8 atoms): 8 s on 16 vCPUs (Intel Xeon).", "melt, quench and vibrations of the glass with PET-MAD, 6 runs (95 atoms): 1,425 to 1,650 s each on 4 vCPUs (AMD EPYC).", "r²SCAN relaxation of the glass in the DFT code, 6 runs (95 atoms): 229 to 767 s each on 16 vCPUs (AMD EPYC, Intel Xeon).", "levels of the glass in the DFT code, once with HSE06 and twice with dielectric-dependent PBE0, 6 runs (95 atoms): 422 to 898 s each on 16 vCPUs (AMD EPYC).", "melt and quench of the insulator on the channel with PET-MAD, 10 runs (270 atoms): 1,257 to 2,794 s each on 16 vCPUs (AMD EPYC).", "r²SCAN relaxation of the stack in the DFT code, 10 runs (366 atoms): 261 to 1,275 s each on 16 vCPUs (AMD EPYC, Intel Xeon)."]}